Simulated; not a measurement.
{"formula": "Cs2LiYCl6", "space_group": "Fm-3m", "property": "Bader charges", "method": {"name": "r²SCAN+rVV10, with Bader's analysis of the density", "program": "our DFT code", "known_error": "In our tests on over 100 crystals, our DFT code's and VASP's mean charges of an element differed by 0.01 e in the median, and by about 0.3 e at most, in perchlorates, where our DFT code's match a calculation with all the electrons."}, "notes": ["A Bader charge is not an oxidation state: in a salt it's usually smaller, and in an alloy it also counts how the atoms share the space.", "Our own script averages the atoms' charges, and gives any maximum of the density on a bond between two like atoms of a non-metal or metalloid to those atoms.", "The remaining notes are on the crystal's structure and ground state.", "The gap of a halide in r²SCAN+rVV10 is typically 25 to 35% too narrow, by our tests."], "structure": {"cell": {"a": 10.387}, "sites": [["Cs", "8c", 0.25, 0.25, 0.25], ["Li", "4a", 0, 0, 0], ["Y", "4b", 0.5, 0.5, 0.5], ["Cl", "24e", 0.2474, 0, 0]], "relaxed_in": "r²SCAN+rVV10", "starting_structure": "a measured one from the Crystallography Open Database"}, "values": {"mean_charges_e": {"Cs": 0.87, "Li": 0.92, "Y": 2.17, "Cl": -0.81}, "mean_basin_volumes_Å3": {"Cs": 36.2, "Li": 3.7, "Y": 13.6, "Cl": 31.7}}, "ground_state": {"method": "r²SCAN+rVV10", "program": "our DFT code", "energy_above_hull_meV_per_atom": 0, "magnetic_order": "none"}, "run_times": {"this_property": ["Our DFT code, r²SCAN+rVV10 single point with Bader charges (10 atoms, 5×5×5 k-mesh): 12 s on 4 vCPUs (AMD EPYC)."]}}